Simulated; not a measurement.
{"formula": "LaZnGa3", "space_group": "I4mm", "property": "orbital make-up of the electronic states", "method": {"name": "r²SCAN, with Löwdin's projections of the states", "program": "our DFT code", "known_error": "In our tests on 61 crystals, our DFT code and VASP agreed within 0.05 eV on a centre and 1 point on a share nine times in ten, but another choice of orbitals often changes a share by 10 to 60% of itself, and typically moves a centre by 0.1 eV, or by 0.3 for an early metal's d and 0.7 for a metal's p."}, "notes": ["Our DFT code projects the states on free atoms' orbitals, made orthogonal by Löwdin's method, and our own script averages over energy, so counts and shares are approximate.", "A shell's centre is the mean energy of the middle 80% of its filled states, over all its element's atoms, and its marks are the means around their 10% and 90% points. Its count includes its share of the bonds, so a formally empty shell has one too.", "In our tests against measurement (in arXiv:1505.05245 and arXiv:2007.11150), r²SCAN put the d states of Zn and Cd 1.6 to 3.2 eV too high.", "Energies are from the Fermi level, and states are counted down to −12 eV, or −17 for La 5d, Zn 3d, Ga 4s and Ga 4p. A shell may have gaps between its marks, so its centre is a mean and needn't be a level. Weight in a distant band can pull a mark far out, and the centre too.", "Densities of states are of both spins, and are converged to about 5%, except beside narrow peaks and in dips. Those at the Fermi level are averaged over about 0.1 eV, so beside a steep edge they take in its tail.", "The rest of the states lies in shells that aren't named, such as most elements' outer s, or in no orbital, as between the atoms. Most metals' empty p shells aren't projected on, so their neighbours' counts and shares take in part of that weight.", "The d shell of La is wide enough to take in part of the neighbours' states, so its weight in the filled states and at the Fermi level can be too high.", "The f shell of La is empty in the free atom, so its count is mixed in from other states, and its weight in the filled states and at the Fermi level depends much on the projection."], "structure": {"cell": {"a": 4.353, "c": 10.473}, "sites": [["La", "2a", 0, 0, 0], ["Zn", "2a", 0, 0, 0.3792], ["Ga", "2a", 0, 0, 0.6132], ["Ga", "4b", 0, 0.5, 0.252]], "relaxed_in": "r²SCAN", "starting_structure": "a calculated one from the Alexandria database"}, "values": {"filled_shells": {"La 5d": {"electrons_per_atom": 2.2, "centre_eV": -2.67, "lower_mark_eV": -7.3, "upper_mark_eV": -0.6}, "La 4f": {"electrons_per_atom": 0.2, "centre_eV": -1.55, "lower_mark_eV": -4.9, "upper_mark_eV": -0.2}, "Zn 3d": {"electrons_per_atom": 9.9, "centre_eV": -7.91, "lower_mark_eV": -8.1, "upper_mark_eV": -7.6}, "Ga 4s": {"electrons_per_atom": 1.1, "centre_eV": -6.65, "lower_mark_eV": -9.9, "upper_mark_eV": -2.3}, "Ga 4p": {"electrons_per_atom": 2.3, "centre_eV": -3.43, "lower_mark_eV": -8.1, "upper_mark_eV": -0.9}}, "states_at_the_fermi_level_per_eV_per_atom": 0.25, "mean_states_per_eV_per_atom_in_ranges_from_the_fermi_level": {"−1.5 to 0 eV": 0.32, "−0.3 to 0 eV": 0.23, "0 to 0.3 eV": 0.21, "0 to 1.5 eV": 0.49}, "shares_at_the_fermi_level_percent": {"Ga 4p": 48, "La 5d": 24, "Ga 4s": 11, "La 4f": 9, "Zn 3d": 1, "the rest": 7}, "states_at_the_fermi_level_per_eV_per_atom_of_its_element": {"La 5d": 0.3, "La 4f": 0.11, "Zn 3d": 0.009, "Ga 4s": 0.046, "Ga 4p": 0.2}}, "ground_state": {"method": "r²SCAN", "program": "our DFT code", "energy_above_hull_meV_per_atom": 0, "magnetic_order": "none"}, "notes_on_the_results": {"notes": ["Within 1.5 eV of the Fermi level the density of states, per eV and atom and averaged over about 0.1 eV, is highest (1.01) at the upper end of that range. Within 1.5 eV of the Fermi level it is lowest (0.19) at +0.10 eV."]}, "run_times": {"this_property": ["Our DFT code, r²SCAN single point with density of states (5 atoms, 9×9×9 k-mesh, 16×16×16 k-mesh for the density of states): 48 s on 4 vCPUs (AMD EPYC)."]}}